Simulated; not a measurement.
{"formula": "Sc6Ga2Al", "space_group": "P-62m", "property": "magnetic ground state among collinear orders", "method": {"name": "r²SCAN", "program": "dft", "known_error": "On metals with no moment on V to Ni or in an f shell in our tests, it told rightly whether a magnet has a net moment or is an antiferromagnet in 4 of 7, gave moments to 7 of 18 that have no magnetic order, and made weak magnets' moments several times too large. Its competing phases and elements may have used any of our builds. Put on one zero, their energies agreed within 0.13 meV per atom in nine of ten, but about one magnetic run in fifty ended in another state."}, "notes": ["The moments are spins alone, and a site's is that within a sphere whose radius is about 0.4 of its atom's shortest bond.", "A label such as Sc1 counts that element's sites, in the structure's order.", "The polarisation is averaged over about 0.1 eV.", "r²SCAN can give a metal moments that are too large, or that the real one lacks, and can choose the wrong order."], "caution": "Some of these results are doubtful; see the notes after them.", "values": {"magnetic_order": "ferromagnetic", "kind_of_order_is_decided_in_this_method": true, "net_moment_μB_per_formula_unit": 3.26, "magnetisation_T": 0.2, "site_moments_μB": {"Sc1": 0.28, "Sc2": 0.33, "Ga": -0.06, "Al": -0.05}, "spin_polarisation_at_fermi_level_percent": 26, "list_of_orders": [{"order": "parallel spins", "energy_meV_per_magnetic_atom": 0}, {"order": "spins opposed in none of the Sc1–Sc2 pairs at 3.15 Å, all of the Sc1–Sc1 pairs at 3.88 Å and none of the Sc2–Sc2 pairs at 4.25 Å (0.3 μB on only 2/3 of the Sc)", "energy_meV_per_magnetic_atom": 10.0}, {"order": "spins opposed in 2/3 of the Sc2–Sc2 pairs at 4.25 Å (0.2 μB on only half of the Sc)", "energy_meV_per_magnetic_atom": 14.4}]}, "structure": {"cell": {"a": 7.923, "c": 3.521}, "sites": [["Sc", "3f", 0.2828, 0, 0], ["Sc", "3g", 0.6127, 0, 0.5], ["Ga", "2c", "1/3", "2/3", 0], ["Al", "1b", 0, 0, 0.5]], "relaxed_in": "r²SCAN", "starting_structure": "a calculated one from the Alexandria database"}, "ground_state": {"method": "r²SCAN", "program": "dft", "energy_above_hull_meV_per_atom": 46}, "notes_on_the_results": {"notes": ["By their coarse meshes of k-points, the list's energies can be several meV off.", "Another structure of this formula, one from Alexandria in space group Immm, lies 23 meV per atom below the crystal.", "This is the lowest state found from eight collinear starts. The list's distances and energies, per Sc, are from rougher runs with fewer k-points, on the structure relaxed from parallel spins. With the two compared states relaxed and with the full k-points, the best other state lies 8.4 meV per Sc higher. The list leaves out further states, from +34 up."]}}